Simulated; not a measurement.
{"formula": "Tl2Cr2TeSe6", "space_group": "C2/m", "property": "effective masses", "method": {"name": "r²SCAN+rVV10 without spin–orbit coupling or phonons, as the bare bands' conductivity masses, averaged over each edge's carriers at 300 K", "program": "The DFT code and BoltzTraP2 26.3.1", "known_error": "We have no test on magnets, whose masses depend strongly on the functional."}, "notes": ["A carrier's mass is the harmonic mean over directions.", "The distance to the next band is the least at one k-point, among the states within 0.1 eV of the edge.", "A density-of-states mass is that of one band with both spins which would hold as many carriers.", "Spin–orbit coupling on its heavy atoms can change the masses markedly.", "The moments are held in their order, which a real crystal may have lost at 300 K. Another order, even of nearly the same energy, can halve or double a heavy mass.", "Coordinates of k are in the reciprocal axes of the conventional cell.", "The remaining notes are on the crystal's structure and ground state.", "The ground state's two gaps alone don't show whether spin–orbit coupling has inverted the bands.", "r²SCAN+rVV10 can choose the wrong magnetic order, or give one to a crystal that really has none."], "caution": "Some of these results are doubtful; see the notes after them.", "values": {"electron_mass_mₑ": 0.46, "electron_masses_by_direction_mₑ": {"at 13° from c": 0.34, "at 13° from the normal to the bc plane": 0.52, "along b": 0.59}, "electron_density_of_states_mass_mₑ": 0.57, "effective_density_of_conduction_states_at_300_K_per_cm3": 1.1e+19, "conduction_bottom_at": "zone-boundary point k = (0, 0, 0.5)", "distance_to_the_next_conduction_band_of_its_spin_eV": 0.02, "distance_to_the_conduction_bottom_of_the_other_spin_eV": 0.3, "hole_mass_mₑ": 0.45, "hole_masses_by_direction_mₑ": {"at 7° from [101]": 0.19, "along b": 1.4, "at 17° from [10−1]": 1.5}, "hole_density_of_states_mass_mₑ": 0.45, "effective_density_of_valence_states_at_300_K_per_cm3": 7.6e+18, "valence_top_at": "zone-boundary point k = (0, 1, 0)", "distance_to_the_next_valence_band_of_its_spin_eV": 1.04, "distance_to_the_valence_top_of_the_other_spin_eV": 0.45}, "structure": {"cell": {"a": 6.586, "b": 11.421, "c": 7.888, "beta": 104.95}, "sites": [["Tl", "4g", 0, 0.1573, 0], ["Cr", "4h", 0, 0.3321, 0.5], ["Te", "2c", 0, 0, 0.5], ["Se", "4i", 0.3033, 0, 0.3098], ["Se", "8j", 0.2392, 0.1776, 0.6909]], "relaxed_in": "r²SCAN+rVV10", "starting_structure": "a calculated one from the Alexandria database"}, "ground_state": {"method": "r²SCAN+rVV10", "program": "dft", "energy_above_hull_meV_per_atom": 14, "magnetic_order": "ferromagnetic"}, "notes_on_the_results": {"notes": ["The gap of these bands, 0.24 eV, is well under HSE06's, 0.65, but HSE06 can overstate the gaps of such compounds, so either may be the nearer.", "The real crystal may be a metal, without these band edges.", "The remaining notes are on the crystal's structure and ground state.", "The gap depends on the magnetic order: on the k-points of the final runs in r²SCAN+rVV10, an order with opposed spins at +4.7 meV per Cr has a gap about 0.5 eV wider than the given order's.", "Calculated moments can open a gap as narrow as this crystal's in one that is really a metal, as r²SCAN's do in TaSe₂, though a real gap may also be wider."]}, "run_times": {"this_property": ["r²SCAN+rVV10 single point with band energies, 6 runs (11 atoms, 160 k-points, spin-polarised): from 23 s (bands at 64 k-points) to 84 s (bands at 289 k-points) on 16 vCPUs (Intel Xeon), summing to 5.1 min.", "BoltzTraP2, band interpolation and Boltzmann transport (11 atoms, 7 bands, 604 irreducible k-points): 40 s on 4 vCPUs (AMD EPYC).", "Together these used 85 vCPU-minutes."]}}